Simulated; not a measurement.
{"formula": "TlY(SO4)2", "space_group": "P-3m1", "property": "Bader charges", "method": {"name": "r²SCAN, with Bader's analysis of the density", "program": "our DFT code", "known_error": "In our tests on over 100 crystals, our DFT code's and VASP's mean charges of an element differed by 0.01 e in the median, and by about 0.3 e at most, in perchlorates, where our DFT code's match a calculation with all the electrons."}, "notes": ["A Bader charge is not an oxidation state: in a salt it's usually smaller, and in an alloy it also counts how the atoms share the space.", "Our own script averages the atoms' charges, and gives any maximum of the density on a bond between two like atoms of a non-metal or metalloid to those atoms.", "The values leave out spin–orbit coupling.", "The remaining notes are on the crystal's structure and ground state.", "The gap in r²SCAN is typically 20 to 30% too narrow, by our tests.", "With spin–orbit coupling a gap in r²SCAN is usually too narrow, so it needn't be nearer the real one than the gap without."], "caution": "The crystal's structure or ground state is in some doubt; see the notes after the results.", "values": {"mean_charges_e": {"Tl": 0.9, "Y": 2.39, "S": 4.13, "O": -1.44}, "mean_basin_volumes_Å3": {"Tl": 31.0, "Y": 12.5, "S": 3.5, "O": 17.5}}, "structure": {"cell": {"a": 5.437, "c": 8.027}, "sites": [["Tl", "1a", 0, 0, 0], ["Y", "1b", 0, 0, 0.5], ["S", "2d", "1/3", "2/3", 0.2627], ["O", "2d", "1/3", "2/3", 0.0826], ["O", "6i", 0.186, 0.814, 0.3293]], "relaxed_in": "r²SCAN", "starting_structure": "a calculated one, made by putting other elements into a structure from the Materials Project or the Crystallography Open Database and relaxing it with the learned potential PET-OMat"}, "ground_state": {"method": "r²SCAN", "program": "our DFT code", "energy_above_hull_meV_per_atom": 23, "magnetic_order": "none"}, "notes_on_the_results": {"notes": ["The basins leave out 7% of the cell, where the density is under 0.001 electrons per bohr³.", "The remaining notes are on the crystal's structure and ground state.", "The crystal lies 23 meV per atom above another structure of this formula, one built by analogy with a form of TlBiS₂O₈, in space group C2/c."]}, "run_times": {"this_property": ["Our DFT code, r²SCAN single point with Bader charges (12 atoms, 240 k-points): 20 s on 4 vCPUs (Intel Xeon)."]}}